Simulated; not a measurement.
{"material": "amorphous Nb₀.₉Si₀.₁O₂.₄₅ on 4H-SiC", "family": "amorphous insulators on GaN and silicon carbide", "design": {"channel": "4H-SiC", "host": "Nb", "guest": "Si", "share": 0.1, "nitrogen": 0}, "what": "one cell of amorphous Nb₀.₉Si₀.₁O₂.₄₅", "formula": "Nb26O71Si3", "method": "Quenched from the melt with the learned potential PET-MAD, which also gave the vibrations, and relaxed with its cell in r²SCAN (our DFT code). The gap with vibrations is from one snapshot, so its difference from the gap at rest is noisy. A gap is at Γ. It passes over one filled level for every 20 anions, and up to as many empty ones that are spread over fewer than ten atoms. The number of empty levels that are passed over is 0 in r²SCAN, 0 in HSE06, and in dielectric-dependent PBE0 0 at rest and 1 in the snapshot. So those four gaps may not all end on the same level. With no empty level passed over in each, and the same filled ones, the gaps would be 3.37, 4.40, 5.14 and 4.72 eV. Our DFT code is version 0.2.0, and VASP is version 6.6.1, in our patched build r10. PET-MAD gives forces in two ways, as the gradient of its energy and by a quicker direct prediction, which needn't agree with it. This cell was quenched with the gradient, and the glasses in the method's own check against measurements with the direct forces. The optical permittivity is from r²SCAN in VASP.", "check_against_measurements": {"summary": "Barriers for holes were compared with 18 photoemission values from three groups, mostly of simple oxides on GaN. A change of insulator within one group's values was 0.63 eV off, against 1.03 eV for predicting no change, but among the metal oxides alone it was hardly better than predicting no change. Barriers for electrons failed the same check (1.6 eV off, no better than no change), and oxynitrides, the interface's own dipole and the other properties are unchecked.", "properties": {"barrier for holes": {"bar": "missed, with an error in a change of 0.63 eV, where 0.5 was allowed and predicting no change gives 1.03", "least_change_taken_as_resolved": "0.65 eV"}}, "failed": {"barrier for electrons": "an error in a change of 1.63 eV, against a bar of 0.50 and 1.60 for predicting no change"}}, "known_limit": "Against 12 measured cases on GaN and SiC, ten of this method's conduction edges were within about 0.8 eV, as often high as low. MgO's was about 3 eV too low, and that of an oxide of Al and Ti 1.5 eV too high. So a change in the barrier for electrons between insulators was no better than predicting none.", "caveats": ["By our own rule, a cell is partly crystallised if its cations' strongest Bragg peak is over half a perfect crystal's. Glassy ones have 0.15 to 0.4 of it, and some lie between.", "The hybrid's gaps of these glasses can miss those of real films by about 2 eV either way. Silica's is 9.9 eV against a measured 8.9 (Afanas'ev and Stesmans, 2000), and MgO's barriers on GaN are 2.3 eV for holes and 0.1 for electrons, against a measured 1.2 and 2.8 (Supardan and colleagues, 2019)."], "quench_ps": 13.8, "partly_crystallised": false, "density_g_cm3": 3.767, "optical_permittivity_zz": 4.047, "gap_ev": {"r2scan": 3.37, "hse06": 4.404, "dielectric_dependent_pbe0": 5.141, "dielectric_dependent_pbe0_with_vibrations": 4.955}, "cations": {"Nb": {"anions_around": 5.269, "median_bond_angstrom": 1.927}, "Si": {"anions_around": 4.0, "median_bond_angstrom": 1.63}}, "largest_force_left_ev_angstrom": 0.063, "structure_from_learned_potential": {"lattice_angstrom": [[11.726, 0.0, 0.0], [0.0, 11.726, 0.0], [0.0, 0.0, 11.726]], "sites_fractional": [["Nb", 0.4809, 0.1308, 0.6567], ["O", 0.028, 0.6248, 0.3996], ["O", 0.4619, 0.502, 0.5321], ["O", 0.4339, 0.8453, 0.9755], ["Nb", 0.5209, 0.5429, 0.0785], ["Nb", 0.1333, 0.626, 0.2865], ["Si", 0.2031, 0.1737, 0.2902], ["Nb", 0.2394, 0.2393, 0.5702], ["O", 0.7546, 0.8289, 0.1068], ["O", 0.108, 0.4967, 0.1883], ["O", 0.7936, 0.171, 0.1248], ["Nb", 0.7163, 0.5134, 0.3039], ["O", 0.8636, 0.1757, 0.8572], ["O", 0.6187, 0.5147, 0.6952], ["O", 0.5657, 0.7798, 0.7118], ["Si", 0.965, 0.4347, 0.714], ["Nb", 0.9177, 0.8204, 0.1291], ["O", 0.4663, 0.9714, 0.64], ["Nb", 0.4023, 0.8186, 0.6686], ["O", 0.0299, 0.9396, 0.1257], ["O", 0.9287, 0.821, 0.9515], ["O", 0.3965, 0.716, 0.5551], ["O", 0.1812, 0.0371, 0.2781], ["O", 0.4702, 0.0896, 0.8515], ["O", 0.0805, 0.1257, 0.8318], ["Nb", 0.8152, 0.7819, 0.4211], ["O", 0.6295, 0.1281, 0.5864], ["O", 0.8626, 0.0792, 0.6181], ["Nb", 0.745, 0.207, 0.2718], ["Nb", 0.4478, 0.2936, 0.1663], ["Nb", 0.221, 0.4314, 0.8202], ["O", 0.3494, 0.742, 0.8002], ["O", 0.1834, 0.6721, 0.5667], ["O", 0.3038, 0.1323, 0.7018], ["Nb", 0.2951, 0.7079, 0.9496], ["Nb", 0.1934, 0.0252, 0.7558], ["O", 0.5852, 0.2615, 0.2275], ["Nb", 0.618, 0.5614, 0.532], ["O", 0.5813, 0.5582, 0.9302], ["O", 0.994, 0.6934, 0.1607], ["Nb", 0.7081, 0.5273, 0.8229], ["O", 0.7475, 0.6856, 0.826], ["O", 0.0516, 0.445, 0.8181], ["O", 0.7273, 0.4664, 0.4813], ["O", 0.757, 0.4035, 0.9191], ["O", 0.7834, 0.3623, 0.2881], ["Nb", 0.603, 0.8418, 0.0528], ["O", 0.0276, 0.9406, 0.7479], ["O", 0.1896, 0.323, 0.7011], ["O", 0.1808, 0.2051, 0.4218], ["O", 0.271, 0.9922, 0.8884], ["O", 0.0142, 0.4973, 0.5984], ["Nb", 0.4883, 0.2566, 0.8994], ["O", 0.5564, 0.7062, 0.1205], ["O", 0.6446, 0.2151, 0.9484], ["Nb", 0.9711, 0.1518, 0.7136], ["Nb", 0.4099, 0.0056, 0.987], ["O", 0.2007, 0.8035, 0.0338], ["O", 0.1886, 0.7825, 0.2647], ["O", 0.3291, 0.2204, 0.2523], ["O", 0.5294, 0.2634, 0.7434], ["O", 0.3999, 0.2061, 0.5385], ["O", 0.3078, 0.9902, 0.1107], ["O", 0.5481, 0.9856, 0.0903], ["O", 0.3747, 0.6152, 0.0506], ["O", 0.9325, 0.7792, 0.5239], ["Nb", 0.0793, 0.3607, 0.1039], ["O", 0.9428, 0.3031, 0.6763], ["Nb", 0.1812, 0.9123, 0.171], ["Nb", 0.7967, 0.2545, 0.9722], ["O", 0.2856, 0.5213, 0.6978], ["Nb", 0.3115, 0.5439, 0.5391], ["O", 0.6548, 0.1013, 0.3562], ["Nb", 0.0348, 0.6529, 0.5726], ["O", 0.7414, 0.9184, 0.468], ["O", 0.4143, 0.1811, 0.037], ["O", 0.8811, 0.8516, 0.291], ["Si", 0.6775, 0.8014, 0.7846], ["O", 0.6963, 0.7006, 0.5151], ["O", 0.2102, 0.5855, 0.899], ["O", 0.9354, 0.3359, 0.0481], ["O", 0.6484, 0.8685, 0.901], ["O", 0.5086, 0.3737, 0.0213], ["O", 0.4314, 0.4483, 0.1962], ["O", 0.5811, 0.5661, 0.3625], ["O", 0.8457, 0.4966, 0.739], ["O", 0.9973, 0.6997, 0.7281], ["O", 0.8479, 0.1655, 0.3955], ["Nb", 0.7493, 0.0754, 0.4928], ["O", 0.666, 0.5124, 0.1516], ["O", 0.2533, 0.9007, 0.6688], ["Nb", 0.931, 0.829, 0.7948], ["O", 0.1133, 0.2395, 0.2048], ["O", 0.8047, 0.643, 0.323], ["O", 0.1779, 0.3634, 0.9878], ["O", 0.2575, 0.396, 0.5132], ["O", 0.2544, 0.5802, 0.3732], ["O", 0.3567, 0.3518, 0.8606], ["O", 0.1057, 0.128, 0.6184], ["O", 0.787, 0.8699, 0.7305]]}, "structure_after_r2scan": {"lattice_angstrom": [[11.974, 0.193, -0.148], [0.193, 11.588, 0.199], [-0.148, 0.199, 11.558]], "sites_fractional": [["Nb", 0.4765, 0.1215, 0.6696], ["O", 0.0174, 0.613, 0.3882], ["O", 0.4596, 0.5161, 0.5195], ["O", 0.4337, 0.8372, 0.9841], ["Nb", 0.5345, 0.5263, 0.0834], ["Nb", 0.1201, 0.6223, 0.2755], ["Si", 0.2097, 0.1694, 0.2926], ["Nb", 0.2395, 0.2421, 0.5759], ["O", 0.7588, 0.8362, 0.0795], ["O", 0.1004, 0.4969, 0.1733], ["O", 0.795, 0.191, 0.1298], ["Nb", 0.7316, 0.5173, 0.3089], ["O", 0.8644, 0.1502, 0.8662], ["O", 0.6266, 0.519, 0.6841], ["O", 0.5619, 0.7725, 0.6943], ["Si", 0.9678, 0.4496, 0.7294], ["Nb", 0.9153, 0.8322, 0.1165], ["O", 0.442, 0.9654, 0.6359], ["Nb", 0.3962, 0.8121, 0.6678], ["O", 0.0302, 0.9461, 0.1144], ["O", 0.9302, 0.8251, 0.937], ["O", 0.3772, 0.7206, 0.5469], ["O", 0.1826, 0.0333, 0.2791], ["O", 0.4654, 0.0879, 0.8492], ["O", 0.0837, 0.1174, 0.8496], ["Nb", 0.7968, 0.8037, 0.4045], ["O", 0.6238, 0.0832, 0.6204], ["O", 0.8626, 0.1047, 0.619], ["Nb", 0.757, 0.2227, 0.2871], ["Nb", 0.4589, 0.2734, 0.176], ["Nb", 0.2307, 0.437, 0.8222], ["O", 0.3615, 0.735, 0.8068], ["O", 0.1695, 0.6687, 0.5524], ["O", 0.3, 0.1265, 0.7052], ["Nb", 0.3097, 0.7065, 0.9614], ["Nb", 0.1898, 0.0225, 0.7529], ["O", 0.593, 0.2182, 0.2363], ["Nb", 0.6125, 0.574, 0.5184], ["O", 0.578, 0.5407, 0.9272], ["O", 0.9876, 0.6995, 0.1537], ["Nb", 0.7041, 0.5279, 0.8214], ["O", 0.7299, 0.6885, 0.8371], ["O", 0.0656, 0.4715, 0.8205], ["O", 0.7357, 0.4833, 0.4821], ["O", 0.7529, 0.3945, 0.9154], ["O", 0.8179, 0.3668, 0.3034], ["Nb", 0.6051, 0.8356, 0.038], ["O", 0.0133, 0.9555, 0.7378], ["O", 0.1937, 0.3276, 0.7077], ["O", 0.1881, 0.1989, 0.4256], ["O", 0.2742, 0.9875, 0.8908], ["O", 0.9999, 0.5003, 0.5999], ["Nb", 0.496, 0.251, 0.9002], ["O", 0.5825, 0.6903, 0.1065], ["O", 0.6491, 0.2014, 0.9444], ["Nb", 0.9727, 0.1543, 0.7373], ["Nb", 0.4025, 0.0019, 0.9954], ["O", 0.2101, 0.7976, 0.0449], ["O", 0.1697, 0.7841, 0.2736], ["O", 0.3351, 0.2071, 0.2565], ["O", 0.5299, 0.2619, 0.7422], ["O", 0.3985, 0.2085, 0.5492], ["O", 0.3094, 0.9831, 0.1187], ["O", 0.5491, 0.9734, 0.0919], ["O", 0.3908, 0.6104, 0.0669], ["O", 0.9153, 0.7817, 0.5065], ["Nb", 0.0823, 0.3572, 0.0913], ["O", 0.95, 0.3124, 0.7141], ["Nb", 0.1757, 0.9108, 0.1721], ["Nb", 0.797, 0.2455, 0.9726], ["O", 0.2887, 0.5265, 0.6928], ["Nb", 0.3084, 0.5491, 0.5315], ["O", 0.6798, 0.2209, 0.442], ["Nb", 0.0239, 0.6537, 0.5581], ["O", 0.722, 0.9397, 0.4492], ["O", 0.421, 0.1714, 0.0396], ["O", 0.8681, 0.8668, 0.2741], ["Si", 0.6672, 0.8037, 0.7737], ["O", 0.6773, 0.716, 0.4925], ["O", 0.2297, 0.5845, 0.9088], ["O", 0.946, 0.3257, 0.0277], ["O", 0.627, 0.8804, 0.8799], ["O", 0.5189, 0.357, 0.0319], ["O", 0.4523, 0.4286, 0.2078], ["O", 0.5876, 0.5645, 0.3481], ["O", 0.8502, 0.5122, 0.7564], ["O", 0.9944, 0.7097, 0.7144], ["O", 0.8402, 0.1104, 0.3651], ["Nb", 0.7436, 0.0891, 0.5156], ["O", 0.6763, 0.4838, 0.1576], ["O", 0.2401, 0.8917, 0.6782], ["Nb", 0.9243, 0.8364, 0.7794], ["O", 0.121, 0.2417, 0.2052], ["O", 0.7946, 0.6597, 0.309], ["O", 0.1862, 0.3535, 0.983], ["O", 0.2589, 0.3974, 0.5141], ["O", 0.2436, 0.576, 0.3632], ["O", 0.3683, 0.3576, 0.8652], ["O", 0.1042, 0.1369, 0.6311], ["O", 0.7758, 0.8656, 0.7156]]}, "run_times": ["r²SCAN and HSE06 on the channel's crystal in our DFT code (8 atoms): 8 s on 16 vCPUs (Intel Xeon).", "melt and quench of the insulator on the channel with PET-MAD, 10 runs (273 atoms): 707 to 6,303 s each on 16 vCPUs (AMD EPYC, Intel Xeon).", "r²SCAN relaxation of the stack in our DFT code, 10 runs (369 atoms): 244 to 943 s each on 16 vCPUs (AMD EPYC, Intel Xeon).", "melt, quench and vibrations of the glass with PET-MAD, on its energy's gradient, 6 runs (100 atoms): 3,051 to 4,441 s each on 4 vCPUs (AMD EPYC).", "r²SCAN relaxation of the glass in our DFT code, 6 runs (100 atoms): 142 to 610 s each on 16 vCPUs (AMD EPYC, Intel Xeon).", "levels of the glass in our DFT code, once with HSE06 and twice with dielectric-dependent PBE0, 6 runs (100 atoms): 265 to 625 s each on 16 vCPUs (AMD EPYC, Intel Xeon)."]}